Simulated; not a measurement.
{"formula": "Ra3Am2O7", "space_group": "I4/mmm", "property": "band gap", "method": {"name": "HSE06, without phonons or spin–orbit coupling", "program": "our DFT code", "known_error": "We have no test on such magnets, and in our tests on four magnetic dioxides of actinides HSE06 missed the measured gap by 0.3 eV on average."}, "notes": ["With americium this gap may depend on the code: in our one test, of its diiodide, VASP's was 0.4 eV narrower than our DFT code's.", "HSE06 with spin–orbit coupling isn't set up here for magnets.", "Spin–orbit coupling, which is left out, splits a partly filled f shell, and may change this gap markedly.", "Coordinates of k are in the reciprocal axes of the conventional cell.", "The remaining notes are on the crystal's structure and ground state.", "Nearly all the compounds of Am and Ra from which the hull is built are copies of like elements' compounds, so a missing competing phase is likelier than usual.", "A partly filled 5f shell has several states in r²SCAN, and a calculation can end in one that is up to 0.1 eV per atom above the lowest, with another gap and another ranking of the magnetic orders. In our tests against measurement, r²SCAN bound trivalent americium too weakly, by about 0.8 eV for each Am atom, and tetravalent by 0.4. So it can make americium divalent where it really isn't.", "r²SCAN can give a metal moments that are too large, or that the real one lacks, and can choose the wrong order."], "caution": "Some of these results are doubtful; see the notes after them.", "structure": {"cell": {"a": 4.443, "c": 22.566}, "sites": [["Ra", "2a", 0, 0, 0], ["Ra", "4e", 0, 0, 0.1858], ["Am", "4e", 0, 0, 0.402], ["O", "2b", 0, 0, 0.5], ["O", "4e", 0, 0, 0.305], ["O", "8g", 0, 0.5, 0.0974]], "relaxed_in": "r²SCAN", "starting_structure": "a guess, made by putting other elements into another crystal's structure, with its cell estimated from like compounds, by learned potentials and a fit to DFT's volumes"}, "values": {"band_gap_eV": 0.72, "gap_type": "indirect", "valence_top_at": "Γ", "conduction_bottom_at": "zone-boundary point k = (0.5, 0.5, 0)", "least_direct_gap_eV": 1.83, "least_direct_gap_at": "zone-boundary point k = (0, 0, 1)", "band_gap_with_spin_orbit_eV": null}, "ground_state": {"method": "r²SCAN", "program": "our DFT code", "energy_above_hull_meV_per_atom": 4, "band_gap_eV": 0.0, "band_gap_with_spin_orbit_eV": 0.0, "magnetic_order": "antiferromagnetic"}, "notes_on_the_results": {"notes": ["HSE06's state is the lower of two that were found with the d or f orbitals filled differently, by 27 meV per atom.", "The structure was relaxed as a metal's, since r²SCAN leaves it no gap.", "The remaining notes are on the crystal's structure and ground state.", "The ground state's moments on americium are the spins alone, without the orbital moments that spin–orbit coupling brings. The real moments on americium, and their order, may be quite different, or they may vanish.", "r²SCAN puts the filled 5f levels of americium too high and the empty ones too low, which can close a gap. Such salts are usually insulators, so the real crystal may well have a gap."]}, "run_times": {"this_property": ["Our DFT code, HSE06 single point with band energies, 2 runs (12 atoms, 72 k-points, bands at 2 k-points, spin-polarised): 5.5 to 5.6 min each on 32 vCPUs (Intel Xeon).", "Our DFT code, PBEsol+U single point, 5 runs (12 atoms, 25 k-points, spin-polarised): 22 s to 2.0 min each on 4 vCPUs (Intel Xeon), summing to 4.4 min.", "Our DFT code, PBEsol+U search for the lowest filling of the orbitals (12 atoms, 25 k-points, spin-polarised, light settings): 2.9 min on 4 vCPUs (Intel Xeon).", "Together these used 6.4 vCPU-hours."]}}